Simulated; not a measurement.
{"formula": "CaZrV2O8", "space_group": "I-4m2", "property": "phonon spectrum", "method": {"name": "harmonic phonons by finite displacements in r²SCAN", "program": "The DFT code for the forces and phonopy 4.13 for the interpolation, with our own scripts for the force constants and sums", "known_error": "In our tests of r²SCAN on insulators without moments, the highest optical frequency at Γ, without any longitudinal shift, was typically 1.3% from the measured one (91 crystals) and the entropy at 298 K 1.2% (62), with nine in ten within about 6 and 4%, but one soft polar mode was 30% too low."}, "notes": ["The force constants are from frozen waves at 4 distinct wavevectors, on a superlattice that is at least 11 Å across.", "The LO–TO splitting is from Born charges and ε∞ found by perturbation theory with r²SCAN.", "The optical frequencies at Γ are without the shift of the longitudinal modes.", "The sums over the modes are given whether or not the crystal survives to each temperature, and leave out anharmonicity and thermal expansion.", "An instability between the calculated wavevectors could be missed, as could a weak one to a uniform strain.", "The Debye temperature is that of a Debye spectrum with the same mean frequency, and can lie far from the usual one, which rests on the sound waves.", "The dispersion's lines are in the reciprocal axes of the conventional cell, and run from Γ up to the wave that doubles the primitive cell. A point with * is interpolated, which is least sure for the lowest branches, and can make a real mode imaginary. At ζ = 0 the longitudinal modes have their shift for that direction.", "Wavevectors q are in the reciprocal axes of the conventional cell.", "The remaining notes are on the crystal's structure and ground state.", "In our tests on thirteen oxides of pentavalent V, the gap in r²SCAN was from 13% narrower than the measured one to 30% wider, and more often wider."], "structure": {"cell": {"a": 7.011, "c": 6.143}, "sites": [["Ca", "2a", 0, 0, 0], ["Zr", "2c", 0, 0.5, 0.25], ["V", "2b", 0, 0, 0.5], ["V", "2d", 0, 0.5, 0.75], ["O", "8i", 0.1964, 0, 0.6649], ["O", "8i", 0.3219, 0, 0.0612]], "relaxed_in": "r²SCAN", "starting_structure": "a calculated one from the Materials Project"}, "values": {"has_imaginary_modes": false, "highest_frequency_cm-1": 982, "optical_frequencies_at_gamma_cm-1": [88, 152, 152, 167, 167, 179, 198, 198, 200, 236, 247, 247, 264, 300, 300, 302, 328, 328, 364, 378, 405, 405, 424, 473, 508, 770, 770, 775, 854, 854, 860, 897, 921], "highest_longitudinal_frequency_at_gamma_cm-1": 979, "frequencies_at_zone_boundary_cm-1": {"q = (0, 0, 1)": [67, 67, 129, 158, 161, 161, 166, 166, 174, 204, 216, 216, 238, 258, 258, 295, 299, 301, 301, 309, 313, 313, 392, 392, 396, 429, 479, 508, 766, 766, 863, 863, 890, 891, 913, 915], "q = (1/2, 0, 1/2)": [92, 103, 119, 137, 143, 149, 172, 195, 206, 228, 229, 239, 253, 266, 277, 279, 287, 304, 307, 322, 333, 335, 366, 380, 403, 432, 450, 529, 771, 781, 797, 849, 854, 895, 914, 976], "q = (1/2, 1/2, 0)": [94, 113, 140, 140, 164, 170, 186, 190, 190, 217, 221, 225, 245, 247, 251, 263, 275, 285, 309, 314, 334, 335, 364, 366, 422, 439, 464, 511, 777, 783, 841, 868, 881, 905, 911, 933]}, "dispersion_cm-1": {"(ζ, 0, 0)": {"ζ = 0": [0, 0, 0, 88, 152, 153, 167, 167, 179, 198, 200, 221, 236, 247, 264, 289, 300, 302, 323, 328, 337, 364, 378, 405, 405, 424, 473, 508, 770, 775, 853, 854, 860, 897, 921, 940], "ζ = 1/2*": [56, 79, 130, 132, 155, 157, 174, 178, 184, 209, 213, 234, 243, 250, 255, 276, 278, 288, 302, 320, 339, 341, 368, 401, 401, 440, 463, 514, 770, 779, 847, 859, 884, 896, 912, 935], "ζ = 1": [67, 67, 129, 158, 161, 161, 166, 166, 174, 204, 216, 216, 238, 258, 258, 295, 299, 301, 301, 309, 313, 313, 392, 392, 396, 429, 479, 508, 766, 766, 863, 863, 890, 891, 913, 915]}, "(ζ, ζ, 0)": {"ζ = 0": [0, 0, 0, 88, 152, 153, 167, 167, 179, 198, 200, 221, 236, 247, 264, 289, 300, 302, 323, 328, 337, 364, 378, 405, 405, 424, 473, 508, 770, 775, 853, 854, 860, 897, 921, 940], "ζ = 1/4*": [53, 82, 108, 110, 152, 159, 173, 173, 188, 198, 215, 227, 230, 260, 272, 273, 277, 308, 311, 323, 327, 351, 382, 384, 405, 432, 470, 510, 773, 778, 848, 866, 866, 899, 915, 940], "ζ = 1/2": [94, 113, 140, 140, 164, 170, 186, 190, 190, 217, 221, 225, 245, 247, 251, 263, 275, 285, 309, 314, 334, 335, 364, 366, 422, 439, 464, 511, 777, 783, 841, 868, 881, 905, 911, 933]}, "(0, 0, ζ)": {"ζ = 0": [0, 0, 0, 88, 152, 152, 167, 167, 191, 198, 198, 200, 247, 247, 264, 294, 300, 300, 328, 328, 364, 378, 385, 405, 405, 425, 473, 518, 770, 770, 809, 854, 854, 897, 921, 979], "ζ = 1/2*": [69, 69, 111, 112, 112, 144, 144, 190, 217, 218, 234, 234, 255, 279, 292, 292, 308, 310, 310, 325, 325, 339, 365, 365, 383, 433, 453, 535, 779, 779, 794, 848, 848, 891, 915, 977], "ζ = 1": [67, 67, 129, 158, 161, 161, 166, 166, 174, 204, 216, 216, 238, 258, 258, 295, 299, 301, 301, 309, 313, 313, 392, 392, 396, 429, 479, 508, 766, 766, 863, 863, 890, 891, 913, 915]}}, "density_of_states": {"bin_width_cm-1": 50, "percent_of_modes": [0, 3, 10, 11, 11, 14, 12, 7, 6, 2, 3, 0, 0, 0, 0, 6, 4, 7, 4, 2]}, "mean_frequency_cm-1": 398, "mean_frequency_by_element_cm-1": {"Ca": 249, "Zr": 194, "V": 428, "O": 435}, "debye_temperature_of_the_mean_frequency_K": 764, "widest_gap_cm-1": 230, "branch_groups": [{"branches": 27, "range_cm-1": [0, 479], "kinetic_energy_percent": {"O": 64, "V": 14, "Ca": 11, "Zr": 11}}, {"branches": 1, "range_cm-1": [508, 535], "kinetic_energy_percent": {"O": 70, "V": 26}}, {"branches": 2, "range_cm-1": [765, 783], "kinetic_energy_percent": {"O": 64, "V": 36}}, {"branches": 6, "range_cm-1": [792, 982], "kinetic_energy_percent": {"O": 81, "V": 18}}], "zero_point_energy_meV_per_atom": 74.0, "vibrational_free_energy_meV_per_atom": {"50 K": 74, "100 K": 73, "200 K": 64, "298 K": 49, "600 K": -33, "1000 K": -196}, "vibrational_entropy_J_per_K_mol_atoms": {"50 K": 0.8, "100 K": 4.1, "200 K": 11.8, "298 K": 18.4, "600 K": 32.8, "1000 K": 44.8}, "isochoric_heat_capacity_J_per_K_mol_atoms": {"50 K": 2.2, "100 K": 7.6, "200 K": 14.7, "298 K": 18.3, "600 K": 22.6, "1000 K": 24.0}, "isochoric_specific_heat_at_298_K_J_per_g_K": 0.607, "mean_on_site_force_constant_N_per_m": {"Ca": 163, "Zr": 256, "V": 802, "O": 247}, "rms_displacement_along_one_axis_at_298_K_Å": {"Ca": 0.075, "Zr": 0.068, "V": 0.067, "O": 0.096}, "rms_displacement_along_one_axis_at_0_K_Å": {"Ca": 0.044, "Zr": 0.034, "V": 0.037, "O": 0.061}, "rms_displacement_by_axis_at_298_K_Å": {"Ca": {"c": 0.072, "perpendicular to c": 0.076}, "Zr": {"c": 0.06, "perpendicular to c": 0.071}, "V": {"c": 0.059, "perpendicular to c": 0.07}, "O": {"c": 0.088, "perpendicular to c": 0.1}}}, "ground_state": {"method": "r²SCAN", "program": "dft", "energy_above_hull_meV_per_atom": 0, "magnetic_order": "none"}, "notes_on_the_results": {"notes": ["The zone's boundary is listed only where a wave doubles the cell. The softest mode there has 32% of its kinetic energy on O, 31% on V, 26% on Zr and 12% on Ca, and moves the atoms mostly perpendicular to c."]}, "run_times": {"this_property": ["r²SCAN single point, 17 runs (12 atoms, 128 k-points): 14 to 24 s each on 4 vCPUs (AMD EPYC), summing to 5.7 min.", "r²SCAN single point, 38 runs (24 atoms, 64 k-points): 11 to 18 s each on 16 vCPUs (AMD EPYC), summing to 8.9 min.", "r²SCAN DFPT permittivity and Born charges with their ground state (12 atoms, 5×5×5 k-mesh, further k-points of its own for the field's response): 16 s on 4 vCPUs (Intel Xeon 6975P-C).", "phonopy, phonon spectrum and thermal properties from given force constants (12 atoms): 2 s on 4 vCPUs (AMD EPYC).", "phonopy, phonon density of states from given force constants (12 atoms): 2 s on 4 vCPUs (AMD EPYC).", "phonopy, phonon dispersion from given force constants (12 atoms): 2 s on 4 vCPUs (AMD EPYC).", "Together these used 2.8 vCPU-hours."]}}